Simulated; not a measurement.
{"formula": "Sc2O2S", "space_group": "P6_3/mmc", "property": "point defect", "of": {"defect": "N on O's site"}, "method": {"name": "r²SCAN supercell at one k-point, searched from several starting structures in PBEsol, relaxed in VASP, given its energies by single points in our DFT code, corrected for its size, and set against HSE06's band edges", "program": "VASP 6.6.1 for the supercells' structures, with our DFT code for their energies, our DFT code for the band edges and the permittivity, and pydefect 0.10.1 for the correction", "known_error": "Twenty-four acceptors' levels were 0.26 eV from measured ones on average, and mostly too deep, and localised holes were up to 0.8 eV too deep; formation energies were 0.5 eV off for Schottky and Frenkel pairs, nearly all in halides, and a like calculation of neutral oxygen vacancies was 0.8 eV off. All those tests but the oxygen vacancies' had VASP's energies for the supercells, and not our DFT code's. The cells weren't relaxed again in our DFT code, which would usually change the energies only slightly."}, "notes": ["Charges from +1 to −1 were calculated, in a supercell of 90 atoms whose images lie 10.6 Å apart. There, at one mean-value k-point, away from Γ, VASP relaxed nine defect structures with PBEsol, and then, with r²SCAN, the best at each charge that the defect held. A relaxation stops, often at its first step in the second functional, once it is predicted to gain under 4 meV more in the first or 8 meV in the second, and that gain is counted. One that runs out of steps may have up to 50 meV left. The size correction (after Kumagai and Oba) uses a static permittivity of 15.2 to 19.6 by axis.", "The remaining notes are on the crystal's structure and ground state.", "The gap in r²SCAN is typically 20 to 30% too narrow, by our tests."], "caution": "Some of these results are doubtful; see the notes after them.", "structure": {"cell": {"a": 3.528, "c": 12.543}, "sites": [["Sc", "4f", "1/3", "2/3", 0.1065], ["O", "4f", "1/3", "2/3", 0.5652], ["S", "2b", 0, 0, 0.25]], "relaxed_in": "r²SCAN", "starting_structure": "a measured one from the Crystallography Open Database"}, "values": {"host_band_gap_eV": 3.18, "stable_charges": null, "transition_levels": [{"charges": "0/-1", "above_valence_band_eV": null, "below_conduction_band_eV": null}], "formation_energy_with_fermi_level_at_valence_band_top_eV": {"+1": null, "0": 2.01, "-1": 2.34}, "formation_energy_with_fermi_level_in_mid_gap_eV": 0.75, "growth_for_these_energies": {"favours_the_defect": "most", "chemical_potentials_from_elements_at_0_K_eV": {"N": -1.03, "O": -4.29}, "in_equilibrium_with": ["N₂ gas at 1000 K and 1 bar", "solid Sc₂S₃ from the Materials Project", "solid ScN from the Materials Project"]}, "unpaired_electrons": {"0": 1, "-1": 0}}, "ground_state": {"method": "r²SCAN", "program": "our DFT code", "energy_above_hull_meV_per_atom": 0, "magnetic_order": "none"}, "notes_on_the_results": {"notes": ["Aligned by the mean electrostatic potential, HSE06's valence-band top lies 0.35 eV below r²SCAN's, and its conduction-band bottom 0.47 eV above r²SCAN's, whose gap is 2.36 eV with the supercell's settings. Unless it is said below, a deep level stays put while those edges move, so its depth changes by that edge's shift.", "The formation energies and levels are from single points in our DFT code with r²SCAN, at the same k-point, on the structures that VASP relaxed: the perfect cell's and the defect's at charges of +1 and −1, and also as the trapped hole distorts it. The elements' energies are our DFT code's too, as the chemical potentials are. The structures, the spins, the orbitals that decide which states count and the relaxation that follows a capture are VASP's. So are r²SCAN's own gap and band edges above.", "At the level (0/−1) the hole is localised on a single N (one with 4 Sc neighbours). Its energy is taken from the orbital that it empties, in the distorted cell with that orbital filled, since r²SCAN would spread it out, and moves with the valence-band top from r²SCAN to HSE06. In our tests holes that spread this far over their neighbours came out 0.2 to 0.3 eV too deep in a cell of the usual size. So this acceptor may really be shallow. It isn't known whether the defect can turn positive, since no starting structure put a second hole into the first one's distortion.", "At a charge of −1, it has 4 Sc at 2.07 Å, where O had 4 Sc at 2.10 to 2.15 Å. At a charge of 0 the defect has the localised hole. 44% of its orbital is on one N, with 12% on one Sc nearby. The N's 4 bonds to Sc, of 2.07 Å, lengthen by between 0.05 and 0.18 Å.", "At a charge of +1 it or the atoms near it can rearrange, but the best such structure that was found didn't come out stable: it has 1 O at 1.54 Å and 3 Sc at 2.08 to 2.30 Å, where O had 4 Sc at 2.10 to 2.15 Å (of which 1 Sc is now 2.31 Å away), and lies 0.4 Å off the site.", "The following capture's numbers are only for information, and aren't settled, since the carrier is loosely trapped, and in GaN such a one's emission came out 0.8 eV too low. At a charge of 0 the defect can capture an electron from the conduction-band bottom, which frees 2.85 eV. The atoms then move, by 1.2 amu^½ Å in mass-weighted distance, and give 0.65 eV to phonons, so the emission peaks at 2.21 eV. Of that relaxation, 0.19 eV is the correction for the cell's size, mostly for the ions' polarisation beyond it. The motion and its forces are only those within the cell. By the forces that set off that motion, the phonons' mean energy is 54 meV, and so the Huang–Rhys factor is 12. That makes the band 0.44 eV wide at half its height in the cold, and 0.50 eV at 300 K. The two states' parabolas cross 1.9 eV up, which is the classical barrier to capture without light. Any error in HSE06's gap passes into these energies.", "N₂ and O₂ are taken as no richer than at 1000 K and 1 bar, and all else is at 0 K. With the Fermi level less than 0.84 eV below the conduction-band bottom its energy is below zero, so it would form until it had pushed the Fermi level back.", "Only the nearest neighbours are listed, so longer bonds may be left out. HSE06 often makes so wide a gap too narrow, by a few tenths of an eV or, in the widest, by over 2 eV, so levels may lie further from one edge or both than is given, and one just inside the true gap may be missed. The edges' error also passes into the formation energies of charged states, and of those with a shallow or localised carrier.", "With two or more holes, this defect may have a lower structure than the search found, since the atoms around it can then bond or move in more ways than were tried. So the values that this is likeliest to change aren't given, and the others are for the structures that were found."]}, "run_times": {"this_property": ["Our DFT code, r²SCAN single point, 5 runs: from 7 s (10 atoms, 98 k-points) to 30 s (90 atoms, 1 k-point, charged cell) on 4 vCPUs, summing to 2.0 min.", "Our DFT code, HSE06 single point with band energies (10 atoms, 98 k-points, bands at 1 k-point): 37 s on 16 vCPUs (AMD EPYC).", "Our DFT code, r²SCAN single point with band energies, 2 runs (10 atoms, 192 k-points): 7 s (bands at 4 k-points) and 7 s (bands at 19 k-points) on 4 vCPUs.", "Our DFT code, r²SCAN DFPT Γ-point phonons, permittivity and Born charges with their ground state (10 atoms, 98 k-points, further k-points of its own for the field's response): 21 s on 16 vCPUs (AMD EPYC).", "pydefect, finite-size charge corrections, 15 runs: 2 to 4 s each on 4 vCPUs (AMD EPYC), summing to 36 s.", "Its runs, timed or not, include those on the perfect crystal, and any on an element, but not those behind its hull of competing phases."]}}